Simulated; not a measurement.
{"material": "amorphous Si₆₆Al₃₄ oxynitride with 40% N", "nominal_atomic_percent": {"Al": 13.47, "N": 24.16, "O": 36.24, "Si": 26.14}, "how_its_cells_were_made": "The learned potential PET-MAD-S 1.6 cooled 6 melts of about 98 atoms (starting temperature 3800 to 4100 K) at 83 to 91 K/ps, with its pressure corrected to DFT's, to 45% of their starting temperature, and then to 300 K in a few ps. VASP, in r²SCAN+rVV10 without spin, then relaxed each glass's atoms and volume at 0 K. Springs kept the hot anions from pairing. So fast a quench leaves more disorder than a real glass has, and the composition may really crystallise or unmix.", "cell": "Number 4 of 6. One cell's values scatter about the glass's.", "atoms_in_the_cell": {"Al": 14, "N": 24, "O": 37, "Si": 26}, "structure": {"method": "A learned potential's quench, last relaxed in r²SCAN+rVV10 by our DFT code.", "cubic_cell_side_angstrom": 10.719, "positions_angstrom": {"Al": [[3.06, 3.03, 3.97], [0.52, 2.14, 2.87], [7.29, 1.53, 0.54], [1.1, 8.24, 4.28], [0.97, 10.03, 7.0], [4.71, 5.29, 2.27], [2.0, 6.77, 10.66], [9.89, 3.42, 0.59], [4.11, 0.85, 1.23], [2.36, 10.52, 3.42], [8.69, 8.81, 7.16], [10.17, 9.84, 2.4], [0.93, 4.7, 9.17], [7.0, 5.76, 4.21]], "N": [[10.01, 4.03, 9.56], [6.31, 0.05, 4.38], [3.02, 10.61, 10.68], [10.53, 8.72, 7.57], [6.8, 0.71, 9.71], [6.62, 3.17, 0.62], [1.74, 9.63, 5.32], [8.85, 1.77, 8.27], [8.84, 4.21, 1.92], [2.9, 4.46, 2.55], [5.53, 6.48, 8.26], [8.61, 1.21, 5.4], [10.07, 2.99, 3.99], [3.83, 2.7, 0.73], [4.13, 8.01, 5.73], [4.02, 0.27, 2.94], [6.21, 4.6, 3.04], [7.4, 10.24, 7.22], [0.84, 2.92, 1.27], [6.05, 0.12, 1.25], [10.21, 8.4, 3.54], [7.63, 1.78, 2.68], [2.7, 9.72, 7.8], [4.95, 5.32, 0.36]], "O": [[3.47, 5.65, 6.69], [4.99, 9.5, 9.46], [0.26, 0.9, 6.87], [6.17, 5.98, 5.98], [4.62, 2.39, 4.39], [2.08, 4.8, 10.57], [3.49, 7.24, 9.89], [8.59, 5.17, 4.55], [4.11, 0.12, 5.73], [8.39, 9.15, 5.34], [1.77, 6.75, 1.64], [2.72, 8.7, 3.31], [1.17, 10.24, 1.83], [9.78, 3.44, 6.79], [7.73, 4.62, 7.98], [1.95, 1.62, 3.67], [8.05, 7.22, 7.38], [7.16, 8.72, 10.57], [10.09, 0.73, 3.07], [2.22, 3.94, 5.17], [1.7, 4.09, 7.8], [5.08, 3.54, 9.11], [3.95, 3.1, 6.86], [0.95, 6.51, 9.16], [1.12, 8.66, 10.24], [4.6, 6.74, 3.27], [9.58, 9.49, 0.86], [7.42, 7.37, 3.68], [2.12, 6.65, 4.28], [8.12, 9.77, 2.87], [9.02, 10.1, 9.3], [0.21, 5.38, 3.23], [6.28, 1.98, 7.35], [4.12, 1.13, 8.6], [9.1, 1.7, 0.22], [0.49, 0.51, 9.96], [9.44, 7.59, 9.79]], "Si": [[7.24, 0.92, 8.13], [5.12, 3.61, 0.02], [7.24, 3.63, 2.12], [7.51, 10.61, 5.58], [7.05, 6.01, 7.5], [8.97, 1.75, 3.82], [6.18, 10.04, 10.4], [1.72, 5.72, 2.89], [3.27, 9.53, 6.2], [2.37, 3.61, 1.02], [8.55, 8.45, 3.84], [9.7, 1.81, 6.61], [9.58, 4.51, 3.47], [0.14, 7.94, 9.01], [3.63, 10.38, 9.09], [4.74, 0.78, 4.36], [4.76, 6.32, 9.77], [1.43, 10.21, 0.17], [9.05, 3.65, 8.25], [4.83, 2.41, 7.98], [9.65, 0.85, 9.63], [4.71, 6.64, 6.67], [6.88, 0.16, 2.77], [8.75, 8.9, 10.4], [2.76, 4.17, 6.64], [3.58, 7.59, 4.11]]}}, "density": {"method": "The volume that VASP's r²SCAN+rVV10 gave after the learned potential's quench.", "known_error": "It was 4% from the measured density (root mean square) in 45 oxide glasses and dense films.", "g_per_cm3": 2.74}, "thermal_conductivity": {"method": "Calculated by the harmonic theory of Allen and Feldman, in r²SCAN+rVV10 without spin, by our plane-wave PAW DFT code. That relaxed the cell's atoms again at its volume, to 0.003 eV/Å, and found its force constants by perturbation theory, at 500 eV and Γ. They were interpolated to 4×4×4 wavevectors, with the long-ranged forces of the Born charges. A mode's diffusivity sums its couplings to the others by the heat flux, and we gave that sum's delta function a Gaussian's standard deviation of 1.6 meV, which is four spacings of the lower half of the modes. The modes have Bose–Einstein statistics, and the structure is frozen at every temperature. Anharmonicity, the long free paths of sound waves, any electrons' heat and a film's interfaces are left out.", "known_error": "It usually reads low, and it failed its check on films. For about 55 bulk oxide glasses at room temperature, it gave a median 0.8 of the measured value, and 0.65 to 1.1 for eight in ten. About a quarter of those were measured as diffusivities, which we multiplied by our own heat capacities. For 19 oxide and nitride films the median was 0.8 too, but that range was 0.5 to 1.6, and it predicted the changes between one laboratory's films no better than assuming none. In–Zn and In–Ga–Zn oxides read 0.45 to 0.75, and no oxide of Hf or Zr could be checked. Other temperatures are nearly unchecked, and the cold values can be much lower still, as Si₃N₄'s was at 100 K.", "at_300_k_w_per_m_k": 1.06, "along_x_y_and_z_at_300_k_w_per_m_k": [1.17, 0.955, 1.06], "by_temperature_w_per_m_k": {"100 K": 0.441, "150 K": 0.671, "200 K": 0.842, "250 K": 0.968, "300 K": 1.06, "400 K": 1.19, "500 K": 1.27, "600 K": 1.32}}, "dielectric_response": {"method": "Perturbation theory in r²SCAN+rVV10 by our DFT code, on a shifted 2×2×2 mesh, with the ions' part from the harmonic modes at Γ. One soft mode can dominate that part in a cell.", "known_error": "These weren't themselves checked against measurements. In 356 oxide cells both constants were a median 2% above those of a method in VASP, whose static constant erred by about 25% against measured oxides. That one was 1.6 to 1.8 times too high for five of nine films with much La or Zr, and only 0.4 to 0.6 of the four highest measured constants, those of Nb₂O₅, SrTa₂O₆, LaLuO₃ and a bismuth borate.", "electronic_dielectric_constant": 3.01, "static_dielectric_constant": 6.53, "mean_born_charges_e": {"Al": 2.7, "N": -2.17, "O": -1.83, "Si": 3.16}}, "run_times": ["r²SCAN+rVV10 relaxation, perturbation theory with a field and Allen–Feldman sums in our DFT code (101 atoms): 394 s on 16 vCPUs (AMD EPYC)."]}